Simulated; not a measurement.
{"formula": "USe2O7", "space_group": "P-1", "property": "relaxed structure and formation energy", "method": {"name": "r²SCAN+rVV10", "program": "dft", "known_error": "On compounds of Pa to Cm in our tests, with or without rVV10, it missed over 50 measured formation enthalpies by 0.07 to 0.08 eV per atom and 147 volumes by 2.2% on average. Its competing phases and elements may have used any of our builds. Put on one zero, their energies agreed within 0.13 meV per atom in nine of ten, but about one magnetic run in fifty ended in another state."}, "notes": ["The values with spin–orbit coupling rest on a further run, with no atom moved. All the others leave it out. With Pa to Cm we haven't tested the coupling's effect on the formation energy against measurement, and it can differ much between functionals and between programs.", "The hull is built from a list of measured and predicted phases of these elements, in the same method. Most of those were relaxed by a learned potential and then loosely by DFT, which in a few left the potential's cell as it was.", "In our tests the cohesive energies of Th to Cm missed by up to 1 eV per atom.", "A label such as U1 counts that element's sites, in the structure's order.", "The formation energy is relative to α-U, trigonal Se and O₂ molecules.", "Uranium has no stable isotope, so this crystal is radioactive.", "Where empty 5f levels set the gap, that in r²SCAN+rVV10 can be far narrower than a hybrid functional's, and we haven't tested it against measurement.", "With spin–orbit coupling a gap in r²SCAN+rVV10 is usually too narrow, so it needn't be nearer the real one than the gap without."], "caution": "Some of these results are doubtful; see the notes after them.", "values": {"formation_energy_eV_per_atom": -1.789, "energy_above_hull_meV_per_atom": 2, "cohesive_energy_eV_per_atom": 4.92, "band_gap_eV": 2.54, "gap_is_direct": true, "least_direct_gap_eV": 2.54, "density_g_per_cm3": 5.06, "volume_Å3_per_atom": 16.67, "magnetic_order": "none", "formation_energy_with_spin_orbit_eV_per_atom": -1.796, "band_gap_with_spin_orbit_eV": 2.22, "least_direct_gap_with_spin_orbit_eV": 2.22, "dimensions_of_bonding": 2, "is_polar": false, "nearest_neighbours_Å": {"Se–O": 1.66, "U–O": 1.78}, "neighbours": {"U1 and U2": "7 O (2 at 1.78 and 5 at 2.32 to 2.51 Å, the nearest two 178° apart) [distorted UO₇ pentagonal bipyramid]", "Se1, Se2, Se3 and Se4": "3 O at 1.66 to 1.82 Å [SeO₃ trigonal pyramid]", "O1, O5, O10 and O12": "1 U at 1.78 Å", "O2 and O13": "1 Se at 1.70 to 1.71 Å and 2 U at 2.44 to 2.51 Å", "O3, O4, O7, O8, O11 and O14": "1 Se at 1.66 to 1.69 Å and 1 U at 2.32 to 2.36 Å", "O6 and O9": "2 Se at 1.81 to 1.82 Å (123° apart)"}, "lowest_mixture_of_other_formulas": [{"formula": "UO2(SeO3)", "space_group": "Pca2_1", "share_of_atoms": 0.7, "formation_energy_eV_per_atom": -2.236, "structure_is_by_analogy": true}, {"formula": "SeO2", "space_group": "P4_2/mbc", "share_of_atoms": 0.3, "formation_energy_eV_per_atom": -0.753, "structure_is_from": "the Materials Project"}], "energy_above_that_mixture_meV_per_atom": 2}, "structure": {"cell": {"a": 6.691, "b": 9.386, "c": 11.333, "alpha": 109.56, "beta": 92.92, "gamma": 94.12}, "sites": [["U", "2i", 0.0735, 0.4541, 0.2621], ["U", "2i", 0.3702, 0.8482, 0.26], ["Se", "2i", 0.0109, 0.133, 0.3829], ["Se", "2i", 0.1565, 0.2484, 0.8491], ["Se", "2i", 0.432, 0.5406, 0.8459], ["Se", "2i", 0.4636, 0.2673, 0.3859], ["O", "2i", 0.0182, 0.3488, 0.0993], ["O", "2i", 0.0419, 0.6858, 0.2098], ["O", "2i", 0.0674, 0.7495, 0.6875], ["O", "2i", 0.0977, 0.9959, 0.2626], ["O", "2i", 0.1338, 0.5651, 0.4225], ["O", "2i", 0.2472, 0.232, 0.4652], ["O", "2i", 0.2647, 0.5061, 0.7229], ["O", "2i", 0.286, 0.1803, 0.723], ["O", "2i", 0.3061, 0.4289, 0.9286], ["O", "2i", 0.3438, 0.8719, 0.4205], ["O", "2i", 0.3471, 0.3104, 0.2676], ["O", "2i", 0.3923, 0.8169, 0.0978], ["O", "2i", 0.39, 0.5772, 0.2181], ["O", "2i", 0.4749, 0.9066, 0.6884]], "relaxed_in": "r²SCAN+rVV10", "before_relaxation": {"source": "a calculated one from the Materials Project", "space_group": "P-1", "cell": {"a": 6.702, "b": 9.43, "c": 11.615, "alpha": 109.93, "beta": 92.64, "gamma": 93.83}, "sites": [["U", "2i", 0.0765, 0.452, 0.2606], ["U", "2i", 0.3698, 0.8461, 0.2604], ["Se", "2i", 0.011, 0.135, 0.3816], ["Se", "2i", 0.155, 0.2511, 0.848], ["Se", "2i", 0.4294, 0.5425, 0.8478], ["Se", "2i", 0.4641, 0.2651, 0.3829], ["O", "2i", 0.0269, 0.3453, 0.0998], ["O", "2i", 0.043, 0.6832, 0.21], ["O", "2i", 0.0647, 0.7492, 0.6894], ["O", "2i", 0.0977, 0.9942, 0.265], ["O", "2i", 0.1326, 0.5646, 0.4191], ["O", "2i", 0.2468, 0.233, 0.4611], ["O", "2i", 0.2613, 0.5097, 0.7283], ["O", "2i", 0.2882, 0.1836, 0.725], ["O", "2i", 0.3039, 0.4307, 0.9275], ["O", "2i", 0.3441, 0.8702, 0.4187], ["O", "2i", 0.3496, 0.3093, 0.2676], ["O", "2i", 0.3915, 0.8142, 0.1004], ["O", "2i", 0.3916, 0.575, 0.2172], ["O", "2i", 0.4763, 0.9104, 0.6895]]}}, "notes_on_the_results": {"notes": ["DFT reaches this structure both by itself and after a learned potential has taken the relaxation's first steps. No distortion of lower symmetry was looked for, except any that an order of spins or orbitals brings, so the crystal may be unstable against one.", "Through its 7 O, each U shares an edge with 1 U, and corners with 5 Se. Through their 3 O, Se1 and Se4 each share corners with 2 U and 1 Se (Se–O–Se 123°). Through their 3 O, Se2 and Se3 each share corners with 3 U and 1 Se (Se–O–Se 123°).", "The strongest bonds, judged by their lengths, form layers, and the shortest contact between those is Se–O at 2.90 Å.", "The UO₂(SeO₃) in the mixture lies 4 meV per atom below a measured form, which is in space group P2_1/m (COD 9011195).", "Learned potentials relaxed some other structures of this formula and put them higher, and DFT didn't calculate them. The nearest is in space group P2_1/c, and is estimated to lie about 130 meV per atom higher.", "The relaxed crystal is itself among the listed phases, one from the Materials Project, and the Materials Project or the COD lists a sample in its space group.", "No moments survive from a start with parallel spins.", "The band gap is direct, at Γ. The conduction bands are as low at the zone-boundary point k = (0, 0, 0.5), to within 0.01 eV. Here k is in the reciprocal axes of the conventional cell.", "Its band edges weren't searched for again with spin–orbit coupling, so its gap with that may be too wide."]}, "run_times": {"relaxation_and_ground_state": ["The learned potential PET-OMat, first guess at the structure, which DFT may not use (40 atoms): 10 s on 4 vCPUs (Intel Xeon).", "r²SCAN+rVV10 single point, 3 runs (40 atoms): from 12 s (12 k-points) to 25 s (18 k-points, spin-polarised) on 16 vCPUs (AMD EPYC), summing to 61 s.", "r²SCAN+rVV10 relaxation, 4 runs (40 atoms): from 56 s (18 k-points, 2 steps) to 8.0 min (18 k-points, 19 steps) on 16 vCPUs (AMD EPYC), summing to 12 min.", "r²SCAN+rVV10 single point with band energies, 2 runs (40 atoms, 18 k-points): 24 s (bands at 29 k-points) and 63 s (bands at 81 k-points) on 16 vCPUs (AMD EPYC).", "r²SCAN+rVV10+SOC single point with band energies (40 atoms, 12 k-points, bands at 13 k-points): 46 s on 16 vCPUs (AMD EPYC).", "Together these used 4.1 vCPU-hours."]}}